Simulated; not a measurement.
{"formula": "K3TmF6", "space_group": "P2_1/c", "property": "electric field gradients and quadrupole couplings", "method": {"name": "r²SCAN", "program": "our DFT code", "known_error": "In our tests on 74 crystals, 83 quadrupole couplings of various elements lay typically 10% from the measured ones, and within 25% four times in five, though small ones can be far off."}, "notes": ["The gradients are for atoms at rest. Vzz is the tensor's principal value of largest size. A coupling is the size of eQVzz/h, for the isotope's tabulated quadrupole moment Q (Stone, IAEA, INDC(NDS)-0833, 2021). A site's number counts its element's sites in the structure's order.", "Any hyperfine field from the 4f moments of Tm is left out.", "The remaining notes are on the crystal's structure and ground state.", "Tm is calculated as trivalent, with its 4f electrons held in the core, so their moment and levels are left out. Its PAW file is pslibrary's, regenerated with an added f projector that was set by agreement with VASP.", "Tm's empty 4f level may really lie below the conduction band, and narrow the gap.", "The gap in r²SCAN is usually too narrow, unless a real 4f level lies inside it."], "caution": "Some of these results are doubtful; see the notes after them.", "structure": {"cell": {"a": 6.247, "b": 6.523, "c": 10.766, "beta": 124.36}, "sites": [["K", "2a", 0, 0, 0], ["K", "4e", 0.2246, 0.0552, 0.7441], ["Tm", "2d", 0.5, 0, 0.5], ["F", "4e", 0.1756, 0.1777, 0.4506], ["F", "4e", 0.2561, 0.7351, 0.4258], ["F", "4e", 0.3945, 0.0594, 0.2776]], "relaxed_in": "r²SCAN", "starting_structure": "a calculated one from the Materials Project"}, "values": {"sites": {"K1": {"Vzz_1e21_V_per_m2": -1.25, "asymmetry": 0.24, "Vzz_axis": "at 27° to its shortest bond (to F)", "isotope": "39K", "quadrupole_coupling_size_MHz": 1.82, "highest_NQR_line_MHz": 0.919}, "K2": {"Vzz_1e21_V_per_m2": -1.47, "asymmetry": 0.93, "Vzz_axis": "at 75° to its shortest bond (to F)", "isotope": "39K", "quadrupole_coupling_size_MHz": 2.14, "highest_NQR_line_MHz": 1.22}, "Tm": {"Vzz_1e21_V_per_m2": null}, "F1": {"Vzz_1e21_V_per_m2": -0.72, "asymmetry": 0.28}, "F2": {"Vzz_1e21_V_per_m2": -0.84, "asymmetry": 0.88}, "F3": {"Vzz_1e21_V_per_m2": 0.72, "asymmetry": 0.4}}}, "ground_state": {"method": "r²SCAN", "program": "our DFT code", "energy_above_hull_meV_per_atom": 15, "magnetic_order_without_4f_moments": "none"}, "notes_on_the_results": {"notes": ["In 10²¹ V/m², Vzz comes out as +4.49 (asymmetry 0.34) at Tm. That isn't given as a value, since the 4f electrons are frozen as a round shell, which leaves out their own gradient.", "Where the asymmetry is near 1, Vzz's sign and axis say little."]}, "run_times": {"this_property": ["Our DFT code, r²SCAN single point with electric field gradients (20 atoms, 96 k-points): 10 s on 16 vCPUs (Intel Xeon)."]}}